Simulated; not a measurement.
{"material": "K(110) on Ni₂Si(210) (Co₂Si structure)", "family": "metal films on silicides and a germanide", "design": {"metal": "K(110)", "substrate": "Ni2Si(210)"}, "interface": "K(110) on Ni₂Si(210) (Co₂Si structure)", "metal_structure": "bcc", "model": "A clean film on a clean face, at 0 K. It is strained to a common cell with at least six of its atoms to a layer, and never to a smaller one or a multiple of that, even where the two lattices match, so it usually meets the face at many different sites. The work of adhesion is the work to part them, or twice the metal's surface energy if that is less. The contact angle follows from it by the Young–Dupré equation.", "method": "r²SCAN+rVV10 with PAW at 450 eV, in the DFT code. The learned potential PET-MAD searched for the face's reconstruction and the film's placing, and DFT relaxed the lowest that it found, with the ceramic's lower half held and the film's outer layers rigid. There is no dipole correction. Each material's crystal and surface energy, and an insulator's band edges, were calculated once beforehand, and aren't among this design's timed runs.", "check_against_measurements": {"summary": "No measurement of wetting was found for these crystals, so the values are unchecked. On insulating oxides and halides, the same method's changes were 0.73 J/m² off, against 0.84 for predicting none.", "properties": {}}, "work_of_adhesion_J_per_m2": 0.26, "work_to_part_J_per_m2": 1.22, "work_to_part_before_sides_relax_J_per_m2": 1.26, "work_to_part_by_PET_MAD_J_per_m2": 1.06, "given_back_as_sides_relax_J_per_m2": {"film": 0.02, "ceramic": 0.02}, "contact_angle_degrees": 0, "metal_surface_energy_J_per_m2": 0.13, "ceramic_surface_energy_mean_of_both_faces_J_per_m2": 2.19, "first_layer_above_highest_ceramic_atom_angstrom": 2.34, "first_layer_to_nearest_ceramic_atom": {"K–Si": {"least_angstrom": 3.18, "mean_angstrom": 3.44, "film_atoms": 6, "film_atoms_near_the_least": 2, "near_means_within_angstrom": 0.35}, "K–Ni": {"least_angstrom": 2.93, "mean_angstrom": 3.1, "film_atoms": 6, "film_atoms_near_the_least": 5, "near_means_within_angstrom": 0.35}}, "in_the_top_angstrom_of_a_cell_of_the_bare_face": "4 Si and 8 Ni", "area_angstrom2": 124.1, "film_principal_strains": [0.0662, -0.024], "angle_as_laid_between_film_shortest_in_plane_bond_and_face_shortest_repeat_degrees": 0.0, "k_mesh": [3, 3, 1], "crystals": ["Ni₂Si is indexed in Pnma, with a = 4.908 Å, b = 3.693 Å, c = 6.997 Å, as DFT relaxed it. It started from the Crystallography Open Database's entry 2310985, which PET-MAD relaxed first."], "structure_relaxed_by_PET_MAD": {"cell_angstrom": [[-8.869, 6.997, 0.0], [-8.869, -6.997, 0.0], [0.0, 0.0, 33.858]], "elements": ["Si", "Si", "Si", "Si", "Ni", "Ni", "Ni", "Ni", "Ni", "Ni", "Ni", "Ni", "Ni", "Ni", "Ni", "Ni", "Ni", "Ni", "Ni", "Ni", "Si", "Si", "Si", "Si", "Si", "Si", "Si", "Si", "Ni", "Ni", "Ni", "Ni", "Ni", "Ni", "Ni", "Ni", "Ni", "Ni", "Ni", "Ni", "Ni", "Ni", "Ni", "Ni", "Si", "Si", "Si", "Si", "Si", "Si", "Si", "Si", "Ni", "Ni", "Ni", "Ni", "Ni", "Ni", "Ni", "Ni", "Ni", "Ni", "Ni", "Ni", "Ni", "Ni", "Ni", "Ni", "Si", "Si", "Si", "Si", "Si", "Si", "Si", "Si", "Ni", "Ni", "Ni", "Ni", "Ni", "Ni", "Ni", "Ni", "Ni", "Ni", "Ni", "Ni", "Ni", "Ni", "Ni", "Ni", "Si", "Si", "Si", "Si", "Si", "Si", "Si", "Si", "Ni", "Ni", "Ni", "Ni", "Ni", "Ni", "Ni", "Ni", "Ni", "Ni", "Ni", "Ni", "Ni", "Ni", "Ni", "Ni", "Si", "Si", "Si", "Si", "K", "K", "K", "K", "K", "K", "K", "K", "K", "K", "K", "K", "K", "K", "K", "K", "K", "K", "K", "K", "K", "K", "K", "K"], "positions_angstrom": [[-10.465, -2.66, 5.5], [-10.465, 4.337, 5.5], [-14.896, -0.834, 5.505], [-6.028, -0.834, 5.505], [-12.64, -1.402, 5.677], [-3.772, -1.402, 5.677], [-8.207, 4.902, 5.678], [-8.207, -2.094, 5.678], [-5.788, 3.937, 5.796], [-5.788, -3.06, 5.796], [-10.222, -0.432, 5.795], [-1.353, -0.432, 5.795], [-12.26, -3.896, 6.119], [-12.26, 3.1, 6.119], [-7.825, 0.4, 6.119], [-16.694, 0.4, 6.119], [-5.504, 1.392, 6.186], [-14.372, 1.392, 6.186], [-9.936, -4.884, 6.185], [-9.936, 2.112, 6.185], [-3.207, 0.841, 6.126], [-12.076, 0.841, 6.126], [-7.64, 2.659, 6.125], [-7.64, -4.338, 6.125], [-13.454, -2.676, 7.607], [-4.586, -2.676, 7.607], [-9.021, -0.822, 7.606], [-9.021, 6.175, 7.606], [-11.232, -2.039, 7.647], [-11.232, 4.958, 7.647], [-15.668, -1.458, 7.648], [-6.799, -1.458, 7.648], [-8.898, -3.11, 7.784], [-8.898, 3.887, 7.784], [-13.333, -0.388, 7.783], [-4.464, -0.388, 7.783], [-6.468, 3.054, 8.124], [-6.468, -3.942, 8.124], [-2.033, 0.445, 8.124], [-10.902, 0.445, 8.124], [-8.604, 1.446, 8.273], [-8.604, -5.551, 8.273], [-4.169, 2.053, 8.274], [-13.038, 2.053, 8.274], [-6.369, 0.784, 8.234], [-15.237, 0.784, 8.234], [-10.803, -4.281, 8.233], [-10.803, 2.716, 8.233], [-7.666, 4.295, 9.642], [-7.666, -2.701, 9.642], [-12.101, -0.797, 9.642], [-3.232, -0.797, 9.642], [-14.315, -2.051, 9.647], [-5.446, -2.051, 9.647], [-9.88, -1.447, 9.647], [-9.88, 5.55, 9.647], [-12.0, -3.079, 9.795], [-12.0, 3.918, 9.795], [-16.434, -0.419, 9.795], [-7.565, -0.419, 9.795], [-9.561, -3.916, 10.164], [-9.564, 3.086, 10.168], [-5.125, 0.416, 10.161], [-14.001, 0.413, 10.167], [-2.824, 1.462, 10.305], [-11.705, 1.461, 10.308], [-7.264, 2.033, 10.3], [-7.262, -4.959, 10.307], [-9.483, -6.209, 10.291], [-9.492, 0.791, 10.276], [-5.054, 2.707, 10.276], [-13.92, 2.71, 10.289], [-15.186, -0.776, 11.767], [-6.306, -0.772, 11.745], [-10.746, -2.724, 11.747], [-10.745, 4.271, 11.769], [-12.971, -1.468, 11.696], [-4.084, -1.472, 11.689], [-8.526, 4.979, 11.689], [-8.529, -2.031, 11.692], [-6.249, 3.939, 11.8], [-6.229, -3.049, 11.842], [-10.683, -0.444, 11.814], [-1.791, -0.449, 11.841], [-12.674, -3.903, 12.14], [-12.669, 3.1, 12.156], [-8.239, 0.4, 12.136], [-17.104, 0.404, 12.16], [-10.352, -4.954, 12.326], [-10.354, 2.022, 12.323], [-5.913, 1.466, 12.325], [-14.791, 1.463, 12.322], [-3.683, 0.808, 12.352], [-12.561, 0.796, 12.363], [-8.134, 2.69, 12.339], [-8.12, -4.292, 12.355], [-9.495, -0.819, 13.767], [-9.476, 6.174, 13.841], [-13.921, -2.672, 13.743], [-5.054, -2.674, 13.846], [-7.201, 5.606, 13.832], [-7.199, -1.382, 13.791], [-11.626, -2.115, 13.796], [-2.779, -2.103, 13.832], [-9.284, -3.067, 13.896], [-9.309, 3.921, 13.846], [-13.711, -0.433, 13.914], [-4.874, -0.417, 13.846], [-6.866, 3.05, 14.152], [-6.885, -3.953, 14.218], [-2.424, 0.469, 14.182], [-11.32, 0.442, 14.218], [-4.464, 2.106, 14.314], [-13.35, 2.083, 14.266], [-8.9, -5.568, 14.28], [-8.906, 1.391, 14.295], [-11.042, -4.328, 14.554], [-11.074, 2.661, 14.489], [-6.628, 0.849, 14.528], [-15.483, 0.828, 14.514], [-13.266, 2.09, 17.194], [-17.726, 0.815, 17.174], [-21.849, -0.319, 16.785], [-17.328, 5.297, 16.714], [-21.86, 4.727, 16.767], [-17.402, -3.606, 16.823], [-11.162, -0.147, 20.895], [-15.58, -1.276, 20.879], [-20.05, -2.398, 20.875], [-15.765, 3.346, 21.01], [-20.257, 2.236, 20.872], [-24.56, 0.976, 20.829], [-13.416, 1.7, 24.609], [-17.851, 0.534, 24.609], [-22.285, -0.632, 24.609], [-17.851, 5.199, 24.609], [-22.285, 4.033, 24.609], [-17.851, -4.13, 24.609], [-11.199, -0.049, 28.358], [-15.633, -1.215, 28.358], [-20.068, -2.381, 28.358], [-15.633, 3.45, 28.358], [-20.068, 2.284, 28.358], [-24.502, 1.117, 28.358]]}, "structure_relaxed_by_DFT": {"cell_angstrom": [[-8.869, 6.997, 0.0], [-8.869, -6.997, 0.0], [0.0, 0.0, 33.858]], "elements": ["Si", "Si", "Si", "Si", "Ni", "Ni", "Ni", "Ni", "Ni", "Ni", "Ni", "Ni", "Ni", "Ni", "Ni", "Ni", "Ni", "Ni", "Ni", "Ni", "Si", "Si", "Si", "Si", "Si", "Si", "Si", "Si", "Ni", "Ni", "Ni", "Ni", "Ni", "Ni", "Ni", "Ni", "Ni", "Ni", "Ni", "Ni", "Ni", "Ni", "Ni", "Ni", "Si", "Si", "Si", "Si", "Si", "Si", "Si", "Si", "Ni", "Ni", "Ni", "Ni", "Ni", "Ni", "Ni", "Ni", "Ni", "Ni", "Ni", "Ni", "Ni", "Ni", "Ni", "Ni", "Si", "Si", "Si", "Si", "Si", "Si", "Si", "Si", "Ni", "Ni", "Ni", "Ni", "Ni", "Ni", "Ni", "Ni", "Ni", "Ni", "Ni", "Ni", "Ni", "Ni", "Ni", "Ni", "Si", "Si", "Si", "Si", "Si", "Si", "Si", "Si", "Ni", "Ni", "Ni", "Ni", "Ni", "Ni", "Ni", "Ni", "Ni", "Ni", "Ni", "Ni", "Ni", "Ni", "Ni", "Ni", "Si", "Si", "Si", "Si", "K", "K", "K", "K", "K", "K", "K", "K", "K", "K", "K", "K", "K", "K", "K", "K", "K", "K", "K", "K", "K", "K", "K", "K"], "positions_angstrom": [[-10.465, -2.66, 5.5], [-10.465, 4.337, 5.5], [-14.896, -0.834, 5.505], [-6.028, -0.834, 5.505], [-12.64, -1.402, 5.677], [-3.772, -1.402, 5.677], [-8.207, 4.902, 5.678], [-8.207, -2.094, 5.678], [-5.788, 3.937, 5.796], [-5.788, -3.06, 5.796], [-10.222, -0.432, 5.795], [-1.353, -0.432, 5.795], [-12.26, -3.896, 6.119], [-12.26, 3.1, 6.119], [-7.825, 0.4, 6.119], [-16.694, 0.4, 6.119], [-5.504, 1.392, 6.186], [-14.372, 1.392, 6.186], [-9.936, -4.884, 6.185], [-9.936, 2.112, 6.185], [-3.207, 0.841, 6.126], [-12.076, 0.841, 6.126], [-7.64, 2.659, 6.125], [-7.64, -4.338, 6.125], [-13.454, -2.676, 7.607], [-4.586, -2.676, 7.607], [-9.021, -0.822, 7.606], [-9.021, 6.175, 7.606], [-11.232, -2.039, 7.647], [-11.232, 4.958, 7.647], [-15.668, -1.458, 7.648], [-6.799, -1.458, 7.648], [-8.898, -3.11, 7.784], [-8.898, 3.887, 7.784], [-13.333, -0.388, 7.783], [-4.464, -0.388, 7.783], [-6.468, 3.054, 8.124], [-6.468, -3.942, 8.124], [-2.033, 0.445, 8.124], [-10.902, 0.445, 8.124], [-8.604, 1.446, 8.273], [-8.604, -5.551, 8.273], [-4.169, 2.053, 8.274], [-13.038, 2.053, 8.274], [-6.369, 0.784, 8.234], [-15.237, 0.784, 8.234], [-10.803, -4.281, 8.233], [-10.803, 2.716, 8.233], [-7.666, 4.295, 9.642], [-7.666, -2.701, 9.642], [-12.101, -0.797, 9.642], [-3.232, -0.797, 9.642], [-14.315, -2.051, 9.647], [-5.446, -2.051, 9.647], [-9.88, -1.447, 9.647], [-9.88, 5.55, 9.647], [-12.0, -3.079, 9.795], [-12.0, 3.918, 9.795], [-16.434, -0.419, 9.795], [-7.565, -0.419, 9.795], [-9.56, -3.926, 10.142], [-9.563, 3.075, 10.148], [-5.125, 0.423, 10.142], [-13.999, 0.424, 10.147], [-2.81, 1.434, 10.296], [-11.69, 1.435, 10.3], [-7.25, 2.059, 10.29], [-7.248, -4.93, 10.302], [-9.457, -6.206, 10.3], [-9.463, 0.793, 10.286], [-5.027, 2.701, 10.283], [-13.893, 2.708, 10.301], [-15.18, -0.792, 11.73], [-6.3, -0.789, 11.714], [-10.74, -2.711, 11.712], [-10.739, 4.285, 11.731], [-12.949, -1.432, 11.7], [-4.06, -1.442, 11.69], [-8.506, 4.942, 11.694], [-8.504, -2.071, 11.698], [-6.234, 3.924, 11.794], [-6.203, -3.063, 11.85], [-10.664, -0.433, 11.811], [-1.771, -0.436, 11.838], [-12.66, -3.895, 12.11], [-12.65, 3.11, 12.132], [-8.221, 0.387, 12.114], [-17.088, 0.391, 12.132], [-10.324, -4.931, 12.312], [-10.32, 2.04, 12.307], [-5.883, 1.444, 12.308], [-14.758, 1.438, 12.311], [-3.63, 0.842, 12.38], [-12.508, 0.833, 12.394], [-8.081, 2.648, 12.37], [-8.062, -4.33, 12.394], [-9.479, -0.849, 13.749], [-9.466, 6.141, 13.828], [-13.907, -2.653, 13.722], [-5.038, -2.649, 13.844], [-7.172, 5.659, 13.809], [-7.164, -1.33, 13.778], [-11.593, -2.182, 13.777], [-2.742, -2.158, 13.808], [-9.256, -3.099, 13.87], [-9.282, 3.889, 13.825], [-13.686, -0.409, 13.887], [-4.85, -0.392, 13.81], [-6.842, 3.081, 14.157], [-6.856, -3.922, 14.231], [-2.4, 0.433, 14.186], [-11.298, 0.398, 14.216], [-4.414, 2.15, 14.295], [-13.303, 2.132, 14.253], [-8.856, -5.623, 14.257], [-8.862, 1.337, 14.285], [-10.989, -4.375, 14.552], [-11.014, 2.608, 14.486], [-6.574, 0.889, 14.524], [-15.431, 0.866, 14.511], [-13.28, 2.028, 17.181], [-17.8, 0.789, 17.135], [-21.859, -0.402, 16.767], [-17.334, 5.27, 16.701], [-21.866, 4.762, 16.743], [-17.366, -3.618, 16.848], [-11.144, -0.087, 20.865], [-15.59, -1.26, 20.893], [-20.078, -2.385, 20.877], [-15.713, 3.399, 20.95], [-20.182, 2.301, 20.836], [-24.504, 1.025, 20.797], [-13.418, 1.695, 24.622], [-17.852, 0.529, 24.622], [-22.286, -0.638, 24.622], [-17.852, 5.193, 24.622], [-22.286, 4.027, 24.622], [-17.852, -4.136, 24.622], [-11.201, -0.054, 28.371], [-15.635, -1.22, 28.371], [-20.069, -2.387, 28.371], [-15.635, 3.444, 28.371], [-20.069, 2.278, 28.371], [-24.504, 1.112, 28.371]]}, "work_of_adhesion_is_capped": "The calculated work to part is larger than the metal's own work of cohesion, so the work of adhesion is the latter. The work to part is the interface's, and a margin of under about 0.1 J/m² doesn't settle which would break first.", "run_times": ["search of a film's placings with PET-MAD (144 atoms): 129 s on 16 vCPUs (AMD EPYC).", "r²SCAN+rVV10 relaxation of a slab, 5 runs (24 to 144 atoms): 36 to 641 s each on 16 vCPUs (AMD EPYC, Intel Xeon)."]}